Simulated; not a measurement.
{"formula": "BaGa(BO3)F2", "space_group": "P6_3/m", "property": "Seebeck coefficient against doping and temperature", "of": {"carriers": "electrons"}, "method": {"name": "Boltzmann equation at a constant relaxation time, on r²SCAN's bands with spin–orbit coupling", "program": "The DFT code and BoltzTraP2 26.3.1", "known_error": "In our only tests with gaps over 1 eV in r²SCAN, on three oxides and TiCoSb, whose gaps reach 2.2 eV, it fell short of all 14 measured coefficients, typically by a third. Our checks add no k-points between the lines that a note describes, so a value can occasionally be off by several times what they show, above all where many bands cross near an edge, as in a supercell."}, "notes": ["Each mass is that of one parabolic band with as many electrons and the same conductivity or Seebeck coefficient.", "The values without an axis are for grains of all orientations side by side.", "While one sign of carrier conducts, the coefficient depends on how the relaxation time changes with energy, and not on its length. The second set of values has scattering in proportion to the density of states, which in doped crystals missed measurements by more, nearly always falling short, and sometimes had the wrong sign.", "The highest power factor is sought among the dopings of 10¹⁷ to 10²¹ per cm³ that give the coefficient the carriers' own sign, and leave the Fermi level within 0.5 eV of the gap.", "Doping only moves the Fermi level in the static crystal's bands, which is crude at 10²¹ per cm³. Phonon drag and polarons are left out, and whether the crystal can be so doped or so heated isn't calculated.", "The remaining notes are on the crystal's structure and ground state.", "The gap in r²SCAN is typically 20 to 30% too narrow, by our tests."], "caution": "Some of these results are doubtful; see the notes after them.", "values": {"net_doping_per_cm3": [1e+18, 1e+19, 1e+20, 1e+21], "seebeck_coefficient_microvolt_per_K": {"300 K": [-403, -213, -68, null], "600 K": [-494, -298, -124, null], "900 K": [-547, -351, -167, null]}, "seebeck_coefficient_with_scattering_by_density_of_states_microvolt_per_K": {"300 K": [-358, -171, -43, null], "600 K": [-446, -252, -86, null], "900 K": [-497, -301, -122, null]}, "seebeck_coefficient_by_axis_microvolt_per_K": {"a": {"300 K": [-403, -213, -68, null], "600 K": [-494, -298, -124, null], "900 K": [-547, -350, -167, null]}, "c": {"300 K": [-403, -213, -68, null], "600 K": [-494, -298, -124, null], "900 K": [-548, -351, -167, null]}}, "conductivity_over_relaxation_time_1e18_per_ohm_m_s": {"300 K": [0.056, 0.55, 5.3, null], "600 K": [0.054, 0.54, 5.2, null], "900 K": [0.052, 0.52, 5.0, null]}, "conductivity_over_relaxation_time_by_axis_1e18_per_ohm_m_s": {"a": {"300 K": [0.056, 0.56, 5.3, null], "600 K": [0.054, 0.54, 5.2, null], "900 K": [0.052, 0.52, 5.1, null]}, "c": {"300 K": [0.055, 0.54, 5.2, null], "600 K": [0.053, 0.53, 5.1, null], "900 K": [0.051, 0.51, 5.0, null]}}, "fermi_level_above_the_conduction_band_bottom_eV": {"300 K": [-0.05, 0.01, 0.15, null], "600 K": [-0.17, -0.04, 0.13, null], "900 K": [-0.3, -0.12, 0.11, null]}, "conductivity_mass_in_electron_masses": {"300 K": [0.51, 0.51, 0.53, null], "600 K": [0.52, 0.53, 0.55, null], "900 K": [0.54, 0.54, 0.56, null]}, "seebeck_mass_in_electron_masses": {"300 K": [0.5, 0.5, 0.5, null], "600 K": [0.5, 0.5, 0.51, null], "900 K": [0.51, 0.51, 0.51, null]}, "highest_power_factor_over_relaxation_time_1e10_W_per_m_K2_s": {"300 K": 2.9, "600 K": 8.0, "900 K": 14}, "doping_at_that_power_factor_per_cm3": {"300 K": 3e+19, "600 K": 9e+19, "900 K": 2e+20}, "seebeck_coefficient_at_that_power_factor_microvolt_per_K": {"300 K": -130, "600 K": -134, "900 K": -138}, "gap_of_these_bands_eV": 6.02}, "structure": {"cell": {"a": 4.894, "c": 9.579}, "sites": [["Ba", "2b", 0, 0, 0], ["Ga", "2c", "1/3", "2/3", 0.25], ["B", "2d", "2/3", "1/3", 0.25], ["O", "6h", 0.3753, 0.0652, 0.25], ["F", "4f", "1/3", "2/3", 0.0457]], "relaxed_in": "r²SCAN", "starting_structure": "a measured one from the Crystallography Open Database"}, "ground_state": {"method": "r²SCAN", "program": "dft", "energy_above_hull_meV_per_atom": 0, "magnetic_order": "none"}, "notes_on_the_results": {"notes": ["The bands have a gap of 6.02 eV, against a gap of 6.02 eV without spin–orbit coupling.", "Within 0.3 eV of their bottom, the conduction bands have minima at Γ (one valley).", "The sums count the calculated bands' states within 1.2 eV of the band edges, with BoltzTraP2's limit on the Fermi function's argument (fd._FD_XMAX) set to 60. For the second set, our script finds the mean squared velocity at each energy in bins of 0.005 meV, on up to eight randomly shifted k-meshes.", "BoltzTraP2 interpolated the bands from 297 k-points that symmetry leaves distinct, and misses further points near the edges by about 1 meV. The crystal's lattice planes lie up to 9.6 Å apart, so each k-point near a band edge was put on a line of 16 across the zone, at right angles to those planes. As a check, the sums were repeated with lines of half as many, and with a Fourier series that is smoother from one line to the next, each time with other random shifts. That changes the given tables of Seebeck coefficients and conductivities by 2% or less, with a coefficient's size taken as at least 86 μV/K and at most 500.", "A null Seebeck coefficient at one doping is where the Fermi level would lie over 0.5 eV beyond the gap, which wasn't calculated."]}, "run_times": {"this_property": ["r²SCAN+SOC single point with band energies, 3 runs (16 atoms, 75 k-points): from 7 s (bands at 3 k-points) to 32 s (bands at 108 k-points) on 16 vCPUs (AMD EPYC), summing to 50 s.", "r²SCAN+SOC single point with band energies (16 atoms, 75 k-points, bands at 196 k-points): 78 s on 16 vCPUs (Intel Xeon).", "BoltzTraP2, band interpolation and Boltzmann transport, 3 runs (16 atoms, 12 bands): from 29 s (297 irreducible k-points) to 31 s (173 irreducible k-points) on 4 vCPUs (AMD EPYC), summing to 90 s.", "BoltzTraP2, band interpolation and search for valleys (16 atoms, 12 bands, 107 irreducible k-points): 2 s on 4 vCPUs (Intel Xeon).", "Together these used 40 vCPU-minutes."]}}